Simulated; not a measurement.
{"formula": "CsLi2BS3", "space_group": "Pnma", "property": "orbital make-up of the electronic states", "method": {"name": "r²SCAN, with Löwdin's projections of the states", "program": "our DFT code", "known_error": "In our tests on 61 crystals, our DFT code and VASP agreed within 0.05 eV on a centre and 1 point on a share nine times in ten, but another choice of orbitals often changes a share by 10 to 60% of itself, and typically moves a centre by 0.1 eV, or by 0.3 for an early metal's d and 0.7 for a metal's p."}, "notes": ["Our DFT code projects the states on free atoms' orbitals, made orthogonal by Löwdin's method, and our own script averages over energy, so counts and shares are approximate.", "A shell's centre is the mean energy of the middle 80% of its filled states, over all its element's atoms, and its marks are the means around their 10% and 90% points. Its count includes its share of the bonds, so a formally empty shell has one too.", "Energies are from the valence-band top, and states are counted down to −17 eV. A shell may have gaps between its marks, so its centre is a mean and needn't be a level. Weight in a distant band can pull a mark far out, and the centre too.", "The shares of the highest filled and the lowest empty state are means over any states that are degenerate with them. Those within 0.3 eV can differ, since a flatter band nearby can outweigh that state.", "The rest of the states lies in shells that aren't named, such as most elements' outer s, or in no orbital, as between the atoms. Most metals' empty p shells aren't projected on, so their neighbours' counts and shares take in part of that weight.", "The empty d shell of Cs isn't projected on, so the other atoms' shares take in part of that weight.", "These states are calculated without spin–orbit coupling, which would split Cs 5p.", "The remaining notes are on the crystal's structure and ground state.", "The gap in r²SCAN is typically 20 to 30% too narrow, by our tests."], "structure": {"cell": {"a": 10.023, "b": 8.005, "c": 8.074}, "sites": [["Cs", "4c", 0.0053, 0.25, 0.0578], ["Li", "8d", 0.1319, 0.038, 0.5356], ["B", "4c", 0.3316, 0.25, 0.846], ["S", "4c", 0.4596, 0.25, 0.0106], ["S", "8d", 0.23, 0.549, 0.2749]], "relaxed_in": "r²SCAN", "starting_structure": "a measured one from the Crystallography Open Database"}, "values": {"filled_shells": {"Cs 5p": {"electrons_per_atom": 6.0, "centre_eV": -7.85, "lower_mark_eV": -8.2, "upper_mark_eV": -7.6}, "B 2p": {"electrons_per_atom": 2.3, "centre_eV": null, "lower_mark_eV": null, "upper_mark_eV": -2.4}, "S 3p": {"electrons_per_atom": 4.9, "centre_eV": -1.69, "lower_mark_eV": -4.4, "upper_mark_eV": -0.3}}, "shares_within_0.3_eV_of_the_valence_band_top_percent": {"S 3p": 96, "the rest": 3}, "shares_within_0.3_eV_of_the_conduction_band_bottom_percent": {"B 2p": 49, "S 3p": 21, "the rest": 31}, "shares_of_the_highest_filled_state_percent": {"S 3p": 98, "the rest": 2}, "shares_of_the_lowest_empty_state_percent": {"B 2p": 44, "S 3p": 16, "the rest": 39}}, "ground_state": {"method": "r²SCAN", "program": "our DFT code", "energy_above_hull_meV_per_atom": 0, "magnetic_order": "none"}, "notes_on_the_results": {"notes": ["Part of B 2p lies far down, among the s bands, which pull its lower mark down to −11.8 eV, and can pull its centre too, which comes out at −5.82 eV, so neither is given as a value.", "The highest energy at which Cs 5p holds most of the states is −7.52 eV, and the next band begins 2.00 eV above that."]}, "run_times": {"this_property": ["Our DFT code, r²SCAN single point with density of states (28 atoms, 3×3×3 k-mesh, 294-point k-mesh for the density of states): 36 s on 16 vCPUs (AMD EPYC)."]}}